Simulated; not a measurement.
{"formula": "CoPd12Cu6", "space_group": "R-3", "property": "magnetic ground state among collinear orders", "method": {"name": "r²SCAN", "program": "dft", "known_error": "On metals of V to Ni other than oxides and halides in our tests, it told rightly whether a magnet has a net moment or is an antiferromagnet in 82 of 96, made strong magnets' net moments 14% too large on average, and gave moments to 13 of 22 that have no magnetic order. Its competing phases and elements may have used any of our builds. Put on one zero, their energies agreed within 0.13 meV per atom in nine of ten, but about one magnetic run in fifty ended in another state."}, "notes": ["The moments are spins alone, and a site's is that within a sphere whose radius is about 0.4 of its atom's shortest bond.", "A label such as Pd1 counts that element's sites, in the structure's order.", "r²SCAN puts the magnetic metals Cr, Fe and Co too low in energy beside many of their compounds, so one that has been made can seem unstable, most of all where that element is among its competing phases.", "Plain r²SCAN's moments in the antiferromagnetic metals that we tested were about right where the measured ones are large, but 1 to 2 μB too high where those are about 2 μB or less. Plain r²SCAN also gives moments, small or large, to many metals that have no magnetic order."], "caution": "Some of these results are doubtful; see the notes after them.", "values": {"magnetic_order": "antiferromagnetic", "kind_of_order_is_decided_in_this_method": false, "net_moment_μB_per_formula_unit": 0.0, "site_moments_μB": {"Co": [2.38, -2.38], "Pd1": [0.1, -0.1], "Pd2": [0.07, -0.07]}, "list_of_orders": [{"order": "parallel spins", "energy_meV_per_magnetic_atom": 0}, {"order": "the ground state's order (spins opposed in none of the Co–Co pairs at 6.61 Å and 2/3 at 7.12 Å)", "energy_meV_per_magnetic_atom": 1.7}, {"order": "spins opposed in all of the Co–Co pairs at 6.61 Å and all at 7.12 Å", "energy_meV_per_magnetic_atom": 8.8}, {"order": "spins opposed in all of the Co–Co pairs at 6.61 Å and 2/3 at 7.12 Å", "energy_meV_per_magnetic_atom": 12.0}]}, "structure": {"cell": {"a": 11.731, "c": 6.601}, "sites": [["Co", "3a", 0, 0, 0], ["Pd", "18f", 0.0148, 0.1414, 0.6662], ["Pd", "18f", 0.0687, 0.5609, 0.6706], ["Cu", "18f", 0.0344, 0.281, 0.3313]], "relaxed_in": "r²SCAN", "starting_structure": "a calculated one from the Alexandria database"}, "ground_state": {"method": "r²SCAN", "program": "dft", "energy_above_hull_meV_per_atom": 28}, "notes_on_the_results": {"notes": ["By their coarse meshes of k-points, the list's energies can be several meV off.", "The magnetic order is undecided, since the lowest states are too close to rank with confidence. One of them has a net moment of 4.0 μB per formula unit, and the values are for another. Spins are parallel out to 6.60 Å, and opposed in 2/3 of the Co–Co pairs at 7.12 Å and in 2/3 at 8.08 Å. The spins form alternating (110) layers, 5.9 Å apart. With its spins parallel, the net moment is 4.05 μB per formula unit, which counts the spin outside the spheres too.", "This is the lowest state found from six collinear starts. The list's distances and energies, per Co, are from rougher runs with fewer k-points, on the structure relaxed from parallel spins. With the two compared states relaxed and with the full k-points, this state lies 2.0 meV per Co below parallel spins. The list leaves out further states, from +13.9 up."]}}